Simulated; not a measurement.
{"series": "Gases in hydrogenated amorphous silicon, with 10% H", "what_changes": "the gas", "about": "These values are gathered from the members' own records, and the series may have further members that aren't given here. A pair of members is compared in the methods that have both. The methods disagree on it if two put it in opposite orders, each by more than any stated margin, and it's otherwise too close to tell if one is within that margin. Signs are counted likewise. A percentage is null where the mean size is within the margin. Agreement between methods doesn't show that they're right.", "quantities": [{"quantity": "the energy of solution at the lowest site, above the free gas, in eV", "methods_and_checks": ["Plane-wave PAW DFT in VASP 6.6.1, at Γ, as medians over up to five periodic amorphous cells of about 100 to 150 atoms, each with one whole, neutral molecule or atom of the gas. The cells were quenched by a learned potential, or built by bond switching with an assumed chemistry, and then relaxed by DFT. A learned potential proposed the sites and paths, with N₂ standing in for O₂ and NO, and r²SCAN+rVV10 converged those that decide. The other methods are single points at its structures, and r²SCAN alone lacks long-range dispersion. There is no zero-point or thermal term. Only the whole gas is followed. One that reacts with a film may be held more tightly, or pass through in another form, which these values leave out. r²SCAN+rVV10's medians, with zero-point energy, were compared with measurements by marks that were set beforehand. For He, Ne, H₂, O₂, Ar and N₂ in plain, melt-quenched amorphous SiO₂ they're 0.07 eV from silica glass's heats of solution on average, and five bind too strongly. That passes the mark of 0.1 eV, but is 64% of their mean size, so it shows little more than that they're small. SiO₂ of ordinary density that was built by bond switching does the same. No other member was checked."], "members": [{"member": "Ne", "note": "In 5 of 5 cells, r²SCAN+rVV10 gives -0.06, 0.08, -0.15, -0.05 and 0.15.", "r²SCAN+rVV10": -0.05, "rev-vdW-DF2": 0.02, "PBE0-D3(BJ)": 0.03, "r²SCAN": 0.04}, {"member": "Ar", "note": "In 5 of 5 cells, r²SCAN+rVV10 gives 0.08, 0.57, -0.23, 0.16 and -0.14.", "r²SCAN+rVV10": 0.08, "rev-vdW-DF2": 0.11, "PBE0-D3(BJ)": 0.05, "r²SCAN": 0.3}, {"member": "Kr", "note": "In 5 of 5 cells, r²SCAN+rVV10 gives 0.19, 0.88, -0.24, 0.31 and -0.11.", "r²SCAN+rVV10": 0.19, "rev-vdW-DF2": 0.19, "PBE0-D3(BJ)": 0.08, "r²SCAN": 0.47}, {"member": "Xe", "note": "In 5 of 5 cells, r²SCAN+rVV10 gives 0.41, 1.45, -0.20, 0.63 and -0.02.", "r²SCAN+rVV10": 0.41, "rev-vdW-DF2": 0.37, "PBE0-D3(BJ)": 0.16, "r²SCAN": 0.8}, {"member": "H₂", "note": "In 5 of 5 cells, r²SCAN+rVV10 gives -0.07, 0.01, -0.13, -0.01 and 0.16.", "r²SCAN+rVV10": -0.01, "rev-vdW-DF2": -0.01, "PBE0-D3(BJ)": -0.09, "r²SCAN": 0.09}, {"member": "HF", "note": "In 5 of 5 cells, r²SCAN+rVV10 gives -0.37, -0.24, -0.41, -0.32 and -0.36. Doubts: the gas sometimes reacted with the film in the learned potential.", "r²SCAN+rVV10": -0.36, "rev-vdW-DF2": -0.32, "PBE0-D3(BJ)": -0.29, "r²SCAN": -0.21}, {"member": "H₂O", "note": "In 5 of 5 cells, r²SCAN+rVV10 gives -0.57, -0.21, -0.50, -0.32 and -0.63. Doubts: the gas sometimes reacted with the film in the learned potential.", "r²SCAN+rVV10": -0.5, "rev-vdW-DF2": -0.48, "PBE0-D3(BJ)": -0.44, "r²SCAN": -0.3}, {"member": "NH₃", "note": "In 5 of 5 cells, r²SCAN+rVV10 gives -1.16, -0.15, -1.24, -1.16 and -1.26. Doubts: the film settled round the gas.", "r²SCAN+rVV10": -1.16, "PBE0-D3(BJ)": -1.34, "r²SCAN": -0.97}, {"member": "CH₄", "note": "In 5 of 5 cells, r²SCAN+rVV10 gives 0.05, 0.73, -0.31, 0.23 and -0.16.", "r²SCAN+rVV10": 0.05, "rev-vdW-DF2": 0.07, "PBE0-D3(BJ)": -0.06, "r²SCAN": 0.33}, {"member": "CO", "note": "In 5 of 5 cells, r²SCAN+rVV10 gives -0.03, 0.22, -0.34, 0.05 and -0.23. Doubts: the gas sometimes reacted with the film in the learned potential.", "r²SCAN+rVV10": -0.03, "rev-vdW-DF2": 0.0, "PBE0-D3(BJ)": -0.09, "r²SCAN": 0.22}, {"member": "N₂", "note": "In 5 of 5 cells, r²SCAN+rVV10 gives 0.05, 0.43, -0.26, 0.16 and -0.15. Doubts: the gas sometimes reacted with the film in the learned potential.", "r²SCAN+rVV10": 0.05, "rev-vdW-DF2": 0.07, "PBE0-D3(BJ)": 0.0, "r²SCAN": 0.3}, {"member": "NO", "note": "In 5 of 5 cells, r²SCAN+rVV10 gives -0.21, -0.24, -0.44, -0.13 and -0.29. Doubts: the gas often reacted with the film in DFT; the gas is partly an ion.", "r²SCAN+rVV10": -0.24, "rev-vdW-DF2": -0.29, "PBE0-D3(BJ)": -0.13, "r²SCAN": 0.03}, {"member": "O₂", "note": "In 5 of 5 cells, r²SCAN+rVV10 gives -0.15, 0.05, -0.35, -0.04 and -0.25. Doubts: the gas often reacted with the film in DFT; the gas is partly an ion; spin has passed to the film; another electronic state may be lower.", "r²SCAN+rVV10": -0.15, "rev-vdW-DF2": -0.24, "PBE0-D3(BJ)": 0.0, "r²SCAN": 0.08}, {"member": "HCl", "note": "In 5 of 5 cells, r²SCAN+rVV10 gives -0.17, 0.33, -0.40, 0.03 and -0.32. Doubts: the gas often reacted with the film in the learned potential.", "r²SCAN+rVV10": -0.17, "rev-vdW-DF2": -0.17, "PBE0-D3(BJ)": -0.25, "r²SCAN": 0.11}, {"member": "CO₂", "note": "In 5 of 5 cells, r²SCAN+rVV10 gives -0.13, 0.55, -0.33, 0.09 and -0.25. Doubts: the gas often reacted with the film in the learned potential.", "r²SCAN+rVV10": -0.13, "rev-vdW-DF2": -0.03, "PBE0-D3(BJ)": -0.16, "r²SCAN": 0.2}]}, {"quantity": "the barrier to permeation, which is the highest energy on the lowest endless path minus the free gas's, in eV", "methods_and_checks": ["Plane-wave PAW DFT in VASP 6.6.1, at Γ, as medians over up to five periodic amorphous cells of about 100 to 150 atoms, each with one whole, neutral molecule or atom of the gas. The cells were quenched by a learned potential, or built by bond switching with an assumed chemistry, and then relaxed by DFT. A learned potential proposed the sites and paths, with N₂ standing in for O₂ and NO, and r²SCAN+rVV10 converged those that decide. The other methods are single points at its structures, and r²SCAN alone lacks long-range dispersion. There is no zero-point or thermal term. Only the whole gas is followed. One that reacts with a film may be held more tightly, or pass through in another form, which these values leave out. r²SCAN+rVV10's medians, with zero-point energy, were compared with measurements by marks that were set beforehand. Plain, melt-quenched amorphous SiO₂ passes, against silica glass. For He, Ne, H₂, O₂, Ar and N₂ the barriers to diffusion are off by 0.11 eV (14%) on average, and the permeabilities, at 200 to 1,000 °C, by a factor of 5. With Kr too, the permeabilities' activation energies are off by 0.16 eV (19%). Ar's barriers are too high, and O₂'s and N₂'s too low. SiO₂ of ordinary density that was built by bond switching is too open: its permeabilities are about 30 times too high, and their activation energies just miss their mark of 25%. A looser set of four barriers to diffusion, whose real films may differ from these cells, is off by 44%, and misses its mark of 35%. He's in amorphous ZrSiO₄ is within 1%, and water's is too low by under 10% in SiO₂ and by about a quarter in porous SiCOH, but H₂'s in hydrogenated carbon is six times too high. Against membranes that probably have pores or defects, with no mark, the activation energies of He and H₂ in SiC:H are six to eight times too high, and in the most methylated SiCOH, He's is about 20% too high and CO₂'s a third of the measured one. So a deposited film may pass a gas far more easily than these cells do. No other member was checked."], "members": [{"member": "Ne", "note": "In 5 of 5 cells, r²SCAN+rVV10 gives 2.63, 1.38, 2.16, 0.93 and 2.09.", "r²SCAN+rVV10": 2.09, "rev-vdW-DF2": 2.09, "PBE0-D3(BJ)": 2.16, "r²SCAN": 2.21}, {"member": "Ar", "note": "In 5 of 5 cells, r²SCAN+rVV10 gives 5.26, 3.01, 4.20, 1.99 and 4.48.", "r²SCAN+rVV10": 4.2, "rev-vdW-DF2": 3.82, "PBE0-D3(BJ)": 3.88, "r²SCAN": 4.42}, {"member": "Kr", "note": "In 5 of 5 cells, r²SCAN+rVV10 gives 5.95, 3.70, 4.90, 2.48 and 5.50. Doubts: a lower path may have been missed.", "r²SCAN+rVV10": 4.9, "rev-vdW-DF2": 4.44, "PBE0-D3(BJ)": 4.5, "r²SCAN": 5.18}, {"member": "Xe", "note": "In 5 of 5 cells, r²SCAN+rVV10 gives 6.34, 4.63, 6.40, 3.22 and 6.20. Doubts: a relaxation failed; a cell's highest top wasn't reached; another electronic state may be lower; a lower path may have been missed; a cell's value may be too low.", "r²SCAN+rVV10": 6.2, "rev-vdW-DF2": 5.71, "PBE0-D3(BJ)": 5.73, "r²SCAN": 6.58}, {"member": "H₂", "note": "Doubts: the gas sometimes reacted with the film in DFT; a lower path may have been missed; a cell's highest top wasn't reached.", "r²SCAN+rVV10": 1.41, "rev-vdW-DF2": 1.29, "PBE0-D3(BJ)": 1.28, "r²SCAN": 1.51}, {"member": "HF", "note": "Doubts: the gas sometimes reacted with the film in DFT; a lower path may have been missed; another electronic state may be lower; a cell's value may be too low.", "r²SCAN+rVV10": 2.32, "rev-vdW-DF2": 2.15, "PBE0-D3(BJ)": 2.51, "r²SCAN": 2.49}, {"member": "H₂O", "note": "In 5 of 5 cells, r²SCAN+rVV10 gives 3.25, 1.35, 2.64, 1.00 and 2.60. Doubts: the gas sometimes reacted with the film in DFT; the gas is partly an ion; a lower path may have been missed; a relaxation failed; a cell's value may be too low.", "r²SCAN+rVV10": 2.6, "rev-vdW-DF2": 2.5, "PBE0-D3(BJ)": 2.55, "r²SCAN": 2.83}, {"member": "NH₃", "note": "Doubts: the gas sometimes reacted with the film in DFT; a lower path may have been missed; a cell's value is only a lower bound; a relaxation failed; another electronic state may be lower; the film settled round the gas.", "r²SCAN+rVV10": 2.62, "rev-vdW-DF2": 2.5, "PBE0-D3(BJ)": 2.54, "r²SCAN": 2.87}, {"member": "CH₄", "note": "In 5 of 5 cells, r²SCAN+rVV10 gives 5.93, 3.43, 4.84, 2.15 and 5.01. Doubts: a lower path may have been missed; a relaxation failed; a cell's highest top wasn't reached; a cell's value may be too low.", "r²SCAN+rVV10": 4.84, "rev-vdW-DF2": 4.56, "PBE0-D3(BJ)": 4.68, "r²SCAN": 5.15}, {"member": "CO", "note": "In 2 of 5 cells, r²SCAN+rVV10 gives 2.20 and 1.51. Doubts: the gas sometimes reacted with the film in DFT; the cells with no path may be the higher ones; the gas is partly an ion.", "r²SCAN+rVV10": 1.85, "rev-vdW-DF2": 1.75, "PBE0-D3(BJ)": 1.76, "r²SCAN": 2.11}, {"member": "N₂", "note": "In 3 of 5 cells, r²SCAN+rVV10 gives 2.55, 3.79 and 1.74. Doubts: the gas sometimes reacted with the film in the learned potential; the cells with no path may be the higher ones; the gas is partly an ion.", "r²SCAN+rVV10": 2.55, "rev-vdW-DF2": 2.38, "PBE0-D3(BJ)": 2.43, "r²SCAN": 2.81}, {"member": "NO", "note": "In 1 of 5 cells, r²SCAN+rVV10 gives 1.20. Doubts: the gas often reacted with the film in DFT; the cells with no path may be the higher ones; in DFT the gas reacts on its path.", "rev-vdW-DF2": 1.1, "PBE0-D3(BJ)": 1.28, "r²SCAN": 1.45}, {"member": "O₂", "note": "Doubts: the gas often reacted with the film in DFT; the cells with no path may be the higher ones; in DFT the gas reacts on its path; another electronic state may be lower.", "rev-vdW-DF2": 1.07, "PBE0-D3(BJ)": 1.39, "r²SCAN": 1.44}, {"member": "HCl", "note": "In 2 of 5 cells, r²SCAN+rVV10 gives 2.90 and 1.88. Doubts: the gas sometimes reacted with the film in DFT, and often in the learned potential; the cells with no path may be the higher ones.", "r²SCAN+rVV10": 2.39, "rev-vdW-DF2": 2.22, "PBE0-D3(BJ)": 2.13, "r²SCAN": 2.67}, {"member": "CO₂", "note": "In 1 of 5 cells, r²SCAN+rVV10 gives 1.44. Doubts: the gas often reacted with the film in the learned potential; the cells with no path may be the higher ones.", "r²SCAN+rVV10": 1.44, "rev-vdW-DF2": 1.45, "PBE0-D3(BJ)": 1.35, "r²SCAN": 1.79}]}, {"quantity": "the barrier to diffusion, which is the highest energy on the lowest endless path minus the lowest site's, in eV", "methods_and_checks": ["Plane-wave PAW DFT in VASP 6.6.1, at Γ, as medians over up to five periodic amorphous cells of about 100 to 150 atoms, each with one whole, neutral molecule or atom of the gas. The cells were quenched by a learned potential, or built by bond switching with an assumed chemistry, and then relaxed by DFT. A learned potential proposed the sites and paths, with N₂ standing in for O₂ and NO, and r²SCAN+rVV10 converged those that decide. The other methods are single points at its structures, and r²SCAN alone lacks long-range dispersion. There is no zero-point or thermal term. Only the whole gas is followed. One that reacts with a film may be held more tightly, or pass through in another form, which these values leave out. r²SCAN+rVV10's medians, with zero-point energy, were compared with measurements by marks that were set beforehand. Plain, melt-quenched amorphous SiO₂ passes, against silica glass. For He, Ne, H₂, O₂, Ar and N₂ the barriers to diffusion are off by 0.11 eV (14%) on average, and the permeabilities, at 200 to 1,000 °C, by a factor of 5. With Kr too, the permeabilities' activation energies are off by 0.16 eV (19%). Ar's barriers are too high, and O₂'s and N₂'s too low. SiO₂ of ordinary density that was built by bond switching is too open: its permeabilities are about 30 times too high, and their activation energies just miss their mark of 25%. A looser set of four barriers to diffusion, whose real films may differ from these cells, is off by 44%, and misses its mark of 35%. He's in amorphous ZrSiO₄ is within 1%, and water's is too low by under 10% in SiO₂ and by about a quarter in porous SiCOH, but H₂'s in hydrogenated carbon is six times too high. Against membranes that probably have pores or defects, with no mark, the activation energies of He and H₂ in SiC:H are six to eight times too high, and in the most methylated SiCOH, He's is about 20% too high and CO₂'s a third of the measured one. So a deposited film may pass a gas far more easily than these cells do. No other member was checked."], "members": [{"member": "Ne", "note": "In 5 of 5 cells, r²SCAN+rVV10 gives 2.69, 1.30, 2.30, 0.98 and 1.93.", "r²SCAN+rVV10": 1.93, "rev-vdW-DF2": 1.86, "PBE0-D3(BJ)": 1.81, "r²SCAN": 1.95}, {"member": "Ar", "note": "In 5 of 5 cells, r²SCAN+rVV10 gives 5.18, 2.44, 4.43, 1.83 and 4.61.", "r²SCAN+rVV10": 4.43, "rev-vdW-DF2": 4.04, "PBE0-D3(BJ)": 4.09, "r²SCAN": 4.42}, {"member": "Kr", "note": "In 5 of 5 cells, r²SCAN+rVV10 gives 5.76, 2.81, 5.14, 2.17 and 5.61. Doubts: a lower path may have been missed.", "r²SCAN+rVV10": 5.14, "rev-vdW-DF2": 4.69, "PBE0-D3(BJ)": 4.78, "r²SCAN": 5.13}, {"member": "Xe", "note": "In 5 of 5 cells, r²SCAN+rVV10 gives 5.92, 3.19, 6.59, 2.60 and 6.22. Doubts: a relaxation failed; a cell's highest top wasn't reached; another electronic state may be lower; a lower path may have been missed; a cell's value may be too low.", "r²SCAN+rVV10": 5.92, "rev-vdW-DF2": 5.55, "PBE0-D3(BJ)": 5.73, "r²SCAN": 5.89}, {"member": "H₂", "note": "Doubts: the gas sometimes reacted with the film in DFT; a lower path may have been missed; a cell's highest top wasn't reached.", "rev-vdW-DF2": 1.14}, {"member": "HF", "note": "Doubts: the gas sometimes reacted with the film in DFT; a lower path may have been missed; another electronic state may be lower; a cell's value may be too low.", "r²SCAN+rVV10": 2.68, "rev-vdW-DF2": 2.53, "PBE0-D3(BJ)": 2.83, "r²SCAN": 2.71}, {"member": "H₂O", "note": "In 5 of 5 cells, r²SCAN+rVV10 gives 3.82, 1.56, 3.13, 1.32 and 3.23. Doubts: the gas sometimes reacted with the film in DFT; the gas is partly an ion; a lower path may have been missed; a relaxation failed; a cell's value may be too low.", "r²SCAN+rVV10": 3.13, "rev-vdW-DF2": 3.07, "PBE0-D3(BJ)": 2.99, "r²SCAN": 3.13}, {"member": "NH₃", "note": "In 5 of 5 cells, r²SCAN+rVV10 gives 5.31, 1.70, 3.86, 2.22 and 4.60. Doubts: the gas sometimes reacted with the film in DFT; a lower path may have been missed; a cell's value is only a lower bound; a relaxation failed; another electronic state may be lower; the film settled round the gas.", "r²SCAN+rVV10": 3.86, "rev-vdW-DF2": 3.53, "PBE0-D3(BJ)": 4.0, "r²SCAN": 3.9}, {"member": "CH₄", "note": "In 5 of 5 cells, r²SCAN+rVV10 gives 5.88, 2.70, 5.16, 1.92 and 5.17. Doubts: a lower path may have been missed; a relaxation failed; a cell's highest top wasn't reached; a cell's value may be too low.", "r²SCAN+rVV10": 5.16, "rev-vdW-DF2": 4.88, "PBE0-D3(BJ)": 5.04, "r²SCAN": 5.17}, {"member": "CO", "note": "In 2 of 5 cells, r²SCAN+rVV10 gives 1.98 and 1.46. Doubts: the gas sometimes reacted with the film in DFT; the cells with no path may be the higher ones; the gas is partly an ion.", "r²SCAN+rVV10": 1.72, "rev-vdW-DF2": 1.66, "PBE0-D3(BJ)": 1.69, "r²SCAN": 1.71}, {"member": "N₂", "note": "In 3 of 5 cells, r²SCAN+rVV10 gives 2.12, 4.05 and 1.58. Doubts: the gas sometimes reacted with the film in the learned potential; the cells with no path may be the higher ones; the gas is partly an ion.", "r²SCAN+rVV10": 2.12, "rev-vdW-DF2": 2.02, "PBE0-D3(BJ)": 2.07, "r²SCAN": 2.1}, {"member": "NO", "note": "In 1 of 5 cells, r²SCAN+rVV10 gives 1.33. Doubts: the gas often reacted with the film in DFT; the cells with no path may be the higher ones; in DFT the gas reacts on its path.", "r²SCAN+rVV10": 1.33, "rev-vdW-DF2": 1.26, "PBE0-D3(BJ)": 1.3, "r²SCAN": 1.34}, {"member": "O₂", "note": "Doubts: the gas often reacted with the film in DFT; the cells with no path may be the higher ones; in DFT the gas reacts on its path; another electronic state may be lower.", "rev-vdW-DF2": 1.16, "PBE0-D3(BJ)": 1.29, "r²SCAN": 1.26}, {"member": "HCl", "note": "In 2 of 5 cells, r²SCAN+rVV10 gives 2.57 and 1.85. Doubts: the gas sometimes reacted with the film in DFT, and often in the learned potential; the cells with no path may be the higher ones.", "r²SCAN+rVV10": 2.21, "rev-vdW-DF2": 2.11, "PBE0-D3(BJ)": 2.07, "r²SCAN": 2.2}, {"member": "CO₂", "note": "In 1 of 5 cells, r²SCAN+rVV10 gives 1.35. Doubts: the gas often reacted with the film in the learned potential; the cells with no path may be the higher ones.", "r²SCAN+rVV10": 1.35, "rev-vdW-DF2": 1.27, "PBE0-D3(BJ)": 1.29, "r²SCAN": 1.36}]}]}